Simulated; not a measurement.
{"material": "monolayer h-BN on ZrN(100)", "family": "monolayer boron nitride on conductors", "design": {"channel": "h-BN", "contact": "ZrN", "face": null}, "system": "monolayer h-BN on ZrN(100)", "channel": "h-BN", "contact": "ZrN", "contact_structure": "rock salt", "contact_face": "(100)", "method": "One unstrained sheet on a slab of the contact, relaxed in r²SCAN+rVV10 by our DFT code, with 0.1 eV of Gaussian smearing, from a structure that the learned potential PET-MAD had chosen and relaxed. The free sheet's HSE06 band edges, with spin–orbit shifts from r²SCAN in VASP, are placed by the electrostatic potential at the sheet's innermost atoms. The values are the cells' weighted mean.", "check_against_measurements": {"summary": "Against published spectra on nine clean conductors (graphite, and faces of Cu, Ni, Pt, Ir, Rh and Ru, such as those of Fernandez et al.), the hole barriers were all too low, by 0.49 eV on average. The change from one contact to another was 0.40 eV off (root mean square), against 0.93 for predicting no change, or 0.39 against 0.52 without Ni. Rh counts at the upper of its two bands, and Ru at an upper band that was read by eye from a figure of Brugger et al. (2008). With the value that they state, the change is 1.14 eV off, against 1.44. A tenth measured contact gave no result. The other properties, the metallic compounds and the layered conductors but graphite weren't compared. These figures are from single relaxations, with no second start close to the contact.", "properties": {"hole barrier": {"bar": "missed, with an error in a change of 1.14 eV if Ru counts at its source's own value, against a bar of 0.40 and 1.44 for predicting no change, though the least resolved change rests on the 0.40 eV that its upper band gives", "least_change_taken_as_resolved": "0.4 eV"}}}, "known_limit": "A grown sheet's large moiré, with its tightly and loosely bound regions, isn't represented. Free h-BN's calculated conduction edge lies at Γ and near the vacuum level, so it is probably a diffuse state outside the sheet, which a contact would move. It was shifted rigidly all the same. The barrier to the sheet's own band at K is about 0.5 eV higher.", "limits": "This is an ideal, clean and static contact to an undoped sheet, unlike a metal that is evaporated straight onto one. The free sheet's edges are moved rigidly, which leaves out the contact's screening of the gap and the mixing of their states. Barriers read from transistors can be far lower. Only pure Fe, Co and Ni have spin, and no charge density wave is looked for, though a contact's free top layer can relax into one. The sheet can shift one thin slab's work function by up to about 0.3 eV.", "definitions": "The electron barrier is the sheet's conduction edge less the Fermi level, and the hole barrier the Fermi level less its valence edge. The spacing is between the two facing planes of atoms. The work of separation parts the two without letting either relax.", "free_sheet": {"structure": "honeycomb", "lattice_A": [2.499, 2.499], "ionisation_energy_eV": 6.576, "electron_affinity_eV": 0.955}, "values": {"electron_barrier_eV": 0.739, "hole_barrier_eV": 4.882, "work_function_of_slab_underside_eV": 2.146, "vacuum_level_change_on_adding_sheet_eV": -0.298, "rigid_work_of_separation_J_per_m2": 0.52, "spacing_between_outer_planes_A": 3.113}, "cells": [{"contact_thickness": "4 planes", "contact_strains": [0.0032, -0.0347], "area_A2": 81.15, "weight": 0.5, "values": {"electron_barrier_eV": 0.728, "hole_barrier_eV": 4.892, "work_function_of_slab_underside_eV": 2.104, "vacuum_level_change_on_adding_sheet_eV": -0.259, "rigid_work_of_separation_J_per_m2": 0.54, "spacing_between_outer_planes_A": 3.087}, "largest_force_eV_per_A": 0.032, "structure_from_learned_potential": {"cell_A": [[-2.499, 8.658, 0.0], [-8.748, -2.165, 0.0], [0.0, 0.0, 24.848]], "symbols": ["B", "N", "B", "N", "B", "N", "B", "N", "B", "N", "B", "N", "B", "N", "B", "N", "B", "N", "B", "N", "B", "N", "B", "N", "B", "N", "B", "N", "B", "N", "Zr", "Zr", "Zr", "Zr", "Zr", "Zr", "Zr", "Zr", "N", "N", "N", "N", "N", "N", "N", "N", "Zr", "Zr", "Zr", "Zr", "Zr", "Zr", "Zr", "Zr", "N", "N", "N", "N", "N", "N", "N", "N", "Zr", "Zr", "Zr", "Zr", "Zr", "Zr", "Zr", "Zr", "N", "N", "N", "N", "N", "N", "N", "N", "Zr", "Zr", "Zr", "Zr", "Zr", "Zr", "Zr", "Zr", "N", "N", "N", "N", "N", "N", "N", "N"], "positions_A": [[-9.85, 7.489, 17.729], [-9.851, 8.934, 17.7], [-11.105, 9.655, 17.779], [-11.102, 11.097, 17.818], [-12.352, 11.821, 17.839], [-12.354, 13.264, 17.813], [-7.356, 7.491, 17.832], [-7.356, 8.935, 17.827], [-8.6, 9.656, 17.775], [-8.603, 11.098, 17.798], [-9.855, 11.819, 17.818], [-9.852, 13.262, 17.818], [-11.104, 13.988, 17.825], [-11.106, 15.43, 17.8], [-4.854, 7.493, 17.816], [-4.852, 8.934, 17.821], [-6.104, 9.654, 17.848], [-6.102, 11.099, 17.844], [-7.352, 11.821, 17.842], [-7.356, 13.264, 17.837], [-8.605, 13.986, 17.831], [-8.602, 15.428, 17.821], [-2.354, 7.487, 17.763], [-2.354, 8.932, 17.691], [-3.605, 9.657, 17.777], [-3.604, 11.098, 17.814], [-4.852, 11.818, 17.846], [-4.854, 13.26, 17.837], [-6.104, 13.983, 17.836], [-6.103, 15.428, 17.788], [-4.059, 5.951, 13.893], [-1.25, 4.328, 13.894], [-8.433, 4.868, 13.899], [-5.622, 3.243, 13.893], [-2.812, 1.622, 13.894], [0.001, 0.0, 13.898], [-7.186, 0.538, 13.897], [-4.372, -1.085, 13.898], [-0.624, 2.164, 14.097], [-6.56, -1.625, 14.098], [-4.999, 1.081, 14.105], [-2.185, -0.543, 14.1], [-10.622, 4.329, 14.104], [-7.808, 2.704, 14.1], [-6.246, 5.409, 14.1], [-3.436, 3.788, 14.107], [-2.187, -0.541, 11.661], [-1.875, 6.494, 11.661], [-6.561, -1.623, 11.661], [-6.249, 5.411, 11.661], [-3.437, 3.788, 11.661], [-0.625, 2.165, 11.661], [-7.811, 2.706, 11.661], [-4.999, 1.082, 11.661], [-9.998, 2.165, 11.736], [-7.186, 0.541, 11.736], [-5.624, 3.247, 11.736], [-2.812, 1.623, 11.736], [-8.748, -2.165, 11.736], [-8.436, 4.87, 11.736], [-4.374, -1.082, 11.736], [-4.062, 5.953, 11.736], [-2.812, 1.623, 9.428], [0.0, 0.0, 9.428], [-7.186, 0.541, 9.428], [-4.374, -1.082, 9.428], [-4.062, 5.953, 9.428], [-1.25, 4.329, 9.428], [-8.436, 4.87, 9.428], [-5.624, 3.247, 9.428], [-10.623, 4.329, 9.349], [-7.811, 2.706, 9.349], [-6.249, 5.411, 9.349], [-3.437, 3.788, 9.349], [-9.373, 0.0, 9.349], [-6.561, -1.623, 9.349], [-4.999, 1.082, 9.349], [-2.187, -0.541, 9.349], [-3.437, 3.788, 7.202], [-0.625, 2.165, 7.202], [-7.811, 2.706, 7.202], [-4.999, 1.082, 7.202], [-2.187, -0.541, 7.202], [-1.875, 6.494, 7.202], [-6.561, -1.623, 7.202], [-6.249, 5.411, 7.202], [0.0, 0.0, 7.0], [-8.436, 4.87, 7.0], [-4.374, -1.082, 7.0], [-4.062, 5.953, 7.0], [-9.998, 2.165, 7.0], [-7.186, 0.541, 7.0], [-5.624, 3.247, 7.0], [-2.812, 1.623, 7.0]]}, "structure_after_dft": {"cell_A": [[-2.499, 8.658, 0.0], [-8.748, -2.165, 0.0], [0.0, 0.0, 24.848]], "symbols": ["B", "N", "B", "N", "B", "N", "B", "N", "B", "N", "B", "N", "B", "N", "B", "N", "B", "N", "B", "N", "B", "N", "B", "N", "B", "N", "B", "N", "B", "N", "Zr", "Zr", "Zr", "Zr", "Zr", "Zr", "Zr", "Zr", "N", "N", "N", "N", "N", "N", "N", "N", "Zr", "Zr", "Zr", "Zr", "Zr", "Zr", "Zr", "Zr", "N", "N", "N", "N", "N", "N", "N", "N", "Zr", "Zr", "Zr", "Zr", "Zr", "Zr", "Zr", "Zr", "N", "N", "N", "N", "N", "N", "N", "N", "Zr", "Zr", "Zr", "Zr", "Zr", "Zr", "Zr", "Zr", "N", "N", "N", "N", "N", "N", "N", "N"], "positions_A": [[-9.849, 7.486, 17.118], [-9.847, 8.941, 17.048], [-11.108, 9.657, 17.205], [-11.106, 11.096, 17.334], [-12.353, 11.822, 17.38], [-12.36, 13.264, 17.374], [-7.37, 7.493, 17.377], [-7.361, 8.935, 17.375], [-8.595, 9.66, 17.203], [-8.6, 11.109, 17.238], [-9.862, 11.823, 17.279], [-9.866, 13.268, 17.34], [-11.116, 13.993, 17.377], [-11.118, 15.434, 17.362], [-4.864, 7.493, 17.278], [-4.855, 8.933, 17.333], [-6.108, 9.65, 17.38], [-6.1, 11.094, 17.39], [-7.349, 11.821, 17.344], [-7.36, 13.264, 17.365], [-8.613, 13.987, 17.322], [-8.616, 15.433, 17.34], [-2.357, 7.477, 17.201], [-2.36, 8.921, 17.046], [-3.611, 9.655, 17.204], [-3.598, 11.092, 17.323], [-4.848, 11.814, 17.378], [-4.851, 13.258, 17.39], [-6.105, 13.975, 17.342], [-6.114, 15.415, 17.235], [-4.054, 5.964, 14.149], [-1.253, 4.33, 14.15], [-8.431, 4.867, 14.148], [-5.63, 3.234, 14.149], [-2.815, 1.626, 14.15], [0.004, 0.014, 14.185], [-7.196, 0.53, 14.184], [-4.369, -1.085, 14.148], [-0.631, 2.168, 14.243], [-6.553, -1.628, 14.255], [-5.0, 1.08, 14.262], [-2.187, -0.544, 14.258], [-10.622, 4.331, 14.262], [-7.809, 2.707, 14.258], [-6.242, 5.407, 14.27], [-3.443, 3.792, 14.267], [-2.187, -0.541, 11.914], [-1.875, 6.494, 11.914], [-6.561, -1.623, 11.914], [-6.249, 5.411, 11.914], [-3.437, 3.788, 11.914], [-0.625, 2.165, 11.914], [-7.811, 2.706, 11.914], [-4.999, 1.082, 11.914], [-9.998, 2.165, 11.978], [-7.186, 0.541, 11.978], [-5.624, 3.247, 11.978], [-2.812, 1.623, 11.978], [-8.748, -2.165, 11.978], [-8.436, 4.87, 11.978], [-4.374, -1.082, 11.978], [-4.062, 5.953, 11.978], [-2.812, 1.623, 9.67], [0.0, 0.0, 9.67], [-7.186, 0.541, 9.67], [-4.374, -1.082, 9.67], [-4.062, 5.953, 9.67], [-1.25, 4.329, 9.67], [-8.436, 4.87, 9.67], [-5.624, 3.247, 9.67], [-10.623, 4.329, 9.613], [-7.811, 2.706, 9.613], [-6.249, 5.411, 9.613], [-3.437, 3.788, 9.613], [-9.373, 0.0, 9.613], [-6.561, -1.623, 9.613], [-4.999, 1.082, 9.613], [-2.187, -0.541, 9.613], [-3.437, 3.788, 7.448], [-0.625, 2.165, 7.448], [-7.811, 2.706, 7.448], [-4.999, 1.082, 7.448], [-2.187, -0.541, 7.448], [-1.875, 6.494, 7.448], [-6.561, -1.623, 7.448], [-6.249, 5.411, 7.448], [0.0, 0.0, 7.29], [-8.436, 4.87, 7.29], [-4.374, -1.082, 7.29], [-4.062, 5.953, 7.29], [-9.998, 2.165, 7.29], [-7.186, 0.541, 7.29], [-5.624, 3.247, 7.29], [-2.812, 1.623, 7.29]]}}, {"contact_thickness": "5 planes", "contact_strains": [0.0032, -0.0347], "area_A2": 81.15, "weight": 0.5, "values": {"electron_barrier_eV": 0.749, "hole_barrier_eV": 4.871, "work_function_of_slab_underside_eV": 2.188, "vacuum_level_change_on_adding_sheet_eV": -0.337, "rigid_work_of_separation_J_per_m2": 0.499, "spacing_between_outer_planes_A": 3.138}, "largest_force_eV_per_A": 0.028, "structure_from_learned_potential": {"cell_A": [[-2.499, 8.658, 0.0], [-8.748, -2.165, 0.0], [0.0, 0.0, 27.166]], "symbols": ["B", "N", "B", "N", "B", "N", "B", "N", "B", "N", "B", "N", "B", "N", "B", "N", "B", "N", "B", "N", "B", "N", "B", "N", "B", "N", "B", "N", "B", "N", "Zr", "Zr", "Zr", "Zr", "Zr", "Zr", "Zr", "Zr", "N", "N", "N", "N", "N", "N", "N", "N", "Zr", "Zr", "Zr", "Zr", "Zr", "Zr", "Zr", "Zr", "N", "N", "N", "N", "N", "N", "N", "N", "Zr", "Zr", "Zr", "Zr", "Zr", "Zr", "Zr", "Zr", "N", "N", "N", "N", "N", "N", "N", "N", "Zr", "Zr", "Zr", "Zr", "Zr", "Zr", "Zr", "Zr", "N", "N", "N", "N", "N", "N", "N", "N", "Zr", "Zr", "Zr", "Zr", "Zr", "Zr", "Zr", "Zr", "N", "N", "N", "N", "N", "N", "N", "N"], "positions_A": [[-11.383, 4.817, 20.055], [-11.383, 6.262, 20.015], [-12.637, 6.984, 20.092], [-12.633, 8.425, 20.13], [-13.883, 9.149, 20.16], [-13.886, 10.593, 20.14], [-8.889, 4.82, 20.154], [-8.888, 6.264, 20.145], [-10.132, 6.984, 20.083], [-10.134, 8.426, 20.091], [-11.387, 9.147, 20.12], [-11.385, 10.59, 20.129], [-12.636, 11.316, 20.148], [-12.638, 12.758, 20.128], [-6.386, 4.821, 20.134], [-6.384, 6.262, 20.14], [-7.637, 6.982, 20.166], [-7.633, 8.427, 20.157], [-8.883, 9.149, 20.141], [-8.888, 10.592, 20.138], [-10.137, 11.313, 20.14], [-10.135, 12.756, 20.138], [-3.886, 4.815, 20.091], [-3.886, 6.26, 20.022], [-5.138, 6.985, 20.098], [-5.135, 8.426, 20.13], [-6.384, 9.146, 20.163], [-6.385, 10.588, 20.154], [-7.635, 11.31, 20.147], [-7.635, 12.756, 20.107], [-4.06, 5.953, 16.214], [-1.248, 4.327, 16.215], [-8.433, 4.868, 16.216], [-5.62, 3.246, 16.21], [-2.812, 1.623, 16.212], [0.001, -0.003, 16.215], [-7.184, 0.537, 16.211], [-4.374, -1.083, 16.212], [-0.622, 2.163, 16.432], [-6.56, -1.624, 16.439], [-4.998, 1.082, 16.439], [-2.186, -0.542, 16.429], [-10.621, 4.328, 16.433], [-7.807, 2.704, 16.43], [-6.246, 5.41, 16.433], [-3.436, 3.788, 16.439], [-2.187, -0.541, 14.009], [-1.875, 6.494, 14.009], [-6.561, -1.623, 14.009], [-6.249, 5.411, 14.009], [-3.437, 3.788, 14.009], [-0.625, 2.165, 14.009], [-7.811, 2.706, 14.009], [-4.999, 1.082, 14.009], [-9.998, 2.165, 14.019], [-7.186, 0.541, 14.019], [-5.624, 3.247, 14.019], [-2.812, 1.623, 14.019], [-8.748, -2.165, 14.019], [-8.436, 4.87, 14.019], [-4.374, -1.082, 14.019], [-4.062, 5.953, 14.019], [-2.812, 1.623, 11.709], [0.0, 0.0, 11.709], [-7.186, 0.541, 11.709], [-4.374, -1.082, 11.709], [-4.062, 5.953, 11.709], [-1.25, 4.329, 11.709], [-8.436, 4.87, 11.709], [-5.624, 3.247, 11.709], [-10.623, 4.329, 11.715], [-7.811, 2.706, 11.715], [-6.249, 5.411, 11.715], [-3.437, 3.788, 11.715], [-9.373, 0.0, 11.715], [-6.561, -1.623, 11.715], [-4.999, 1.082, 11.715], [-2.187, -0.541, 11.715], [-3.437, 3.788, 9.417], [-0.625, 2.165, 9.417], [-7.811, 2.706, 9.417], [-4.999, 1.082, 9.417], [-2.187, -0.541, 9.417], [-1.875, 6.494, 9.417], [-6.561, -1.623, 9.417], [-6.249, 5.411, 9.417], [0.0, 0.0, 9.389], [-8.436, 4.87, 9.389], [-4.374, -1.082, 9.389], [-4.062, 5.953, 9.389], [-9.998, 2.165, 9.389], [-7.186, 0.541, 9.389], [-5.624, 3.247, 9.389], [-2.812, 1.623, 9.389], [-4.062, 5.953, 7.214], [-1.25, 4.329, 7.214], [-8.436, 4.87, 7.214], [-5.624, 3.247, 7.214], [-2.812, 1.623, 7.214], [0.0, 0.0, 7.214], [-7.186, 0.541, 7.214], [-4.374, -1.082, 7.214], [-0.625, 2.165, 7.0], [-6.561, -1.623, 7.0], [-4.999, 1.082, 7.0], [-2.187, -0.541, 7.0], [-1.875, 6.494, 7.0], [-7.811, 2.706, 7.0], [-6.249, 5.411, 7.0], [-3.437, 3.788, 7.0]]}, "structure_after_dft": {"cell_A": [[-2.499, 8.658, 0.0], [-8.748, -2.165, 0.0], [0.0, 0.0, 27.166]], "symbols": ["B", "N", "B", "N", "B", "N", "B", "N", "B", "N", "B", "N", "B", "N", "B", "N", "B", "N", "B", "N", "B", "N", "B", "N", "B", "N", "B", "N", "B", "N", "Zr", "Zr", "Zr", "Zr", "Zr", "Zr", "Zr", "Zr", "N", "N", "N", "N", "N", "N", "N", "N", "Zr", "Zr", "Zr", "Zr", "Zr", "Zr", "Zr", "Zr", "N", "N", "N", "N", "N", "N", "N", "N", "Zr", "Zr", "Zr", "Zr", "Zr", "Zr", "Zr", "Zr", "N", "N", "N", "N", "N", "N", "N", "N", "Zr", "Zr", "Zr", "Zr", "Zr", "Zr", "Zr", "Zr", "N", "N", "N", "N", "N", "N", "N", "N", "Zr", "Zr", "Zr", "Zr", "Zr", "Zr", "Zr", "Zr", "N", "N", "N", "N", "N", "N", "N", "N"], "positions_A": [[-11.381, 4.812, 19.473], [-11.382, 6.265, 19.401], [-12.64, 6.983, 19.548], [-12.638, 8.422, 19.658], [-13.885, 9.148, 19.696], [-13.89, 10.592, 19.698], [-8.899, 4.82, 19.698], [-8.893, 6.261, 19.696], [-10.128, 6.986, 19.532], [-10.133, 8.434, 19.548], [-11.394, 9.149, 19.594], [-11.396, 10.593, 19.652], [-12.645, 11.318, 19.699], [-12.648, 12.76, 19.694], [-6.394, 4.82, 19.6], [-6.388, 6.262, 19.657], [-7.641, 6.979, 19.696], [-7.635, 8.422, 19.699], [-8.881, 9.148, 19.642], [-8.891, 10.591, 19.656], [-10.144, 11.314, 19.624], [-10.146, 12.759, 19.651], [-3.889, 4.805, 19.548], [-3.892, 6.25, 19.414], [-5.142, 6.983, 19.552], [-5.133, 8.421, 19.657], [-6.382, 9.142, 19.693], [-6.384, 10.586, 19.7], [-7.637, 11.304, 19.652], [-7.644, 12.746, 19.571], [-4.059, 5.962, 16.425], [-1.244, 4.325, 16.399], [-8.428, 4.866, 16.399], [-5.619, 3.253, 16.401], [-2.818, 1.627, 16.4], [-0.006, -0.005, 16.427], [-7.19, 0.532, 16.404], [-4.379, -1.079, 16.4], [-0.624, 2.166, 16.554], [-6.561, -1.626, 16.558], [-5.004, 1.085, 16.561], [-2.192, -0.538, 16.546], [-10.616, 4.326, 16.554], [-7.805, 2.702, 16.562], [-6.248, 5.41, 16.556], [-3.436, 3.79, 16.558], [-2.187, -0.541, 14.21], [-1.875, 6.494, 14.21], [-6.561, -1.623, 14.21], [-6.249, 5.411, 14.21], [-3.437, 3.788, 14.21], [-0.625, 2.165, 14.21], [-7.811, 2.706, 14.21], [-4.999, 1.082, 14.21], [-9.998, 2.165, 14.206], [-7.186, 0.541, 14.206], [-5.624, 3.247, 14.206], [-2.812, 1.623, 14.206], [-8.748, -2.165, 14.206], [-8.436, 4.87, 14.206], [-4.374, -1.082, 14.206], [-4.062, 5.953, 14.206], [-2.812, 1.623, 11.908], [0.0, 0.0, 11.908], [-7.186, 0.541, 11.908], [-4.374, -1.082, 11.908], [-4.062, 5.953, 11.908], [-1.25, 4.329, 11.908], [-8.436, 4.87, 11.908], [-5.624, 3.247, 11.908], [-10.623, 4.329, 11.918], [-7.811, 2.706, 11.918], [-6.249, 5.411, 11.918], [-3.437, 3.788, 11.918], [-9.373, 0.0, 11.918], [-6.561, -1.623, 11.918], [-4.999, 1.082, 11.918], [-2.187, -0.541, 11.918], [-3.437, 3.788, 9.627], [-0.625, 2.165, 9.627], [-7.811, 2.706, 9.627], [-4.999, 1.082, 9.627], [-2.187, -0.541, 9.627], [-1.875, 6.494, 9.627], [-6.561, -1.623, 9.627], [-6.249, 5.411, 9.627], [0.0, 0.0, 9.616], [-8.436, 4.87, 9.616], [-4.374, -1.082, 9.616], [-4.062, 5.953, 9.616], [-9.998, 2.165, 9.616], [-7.186, 0.541, 9.616], [-5.624, 3.247, 9.616], [-2.812, 1.623, 9.616], [-4.062, 5.953, 7.432], [-1.25, 4.329, 7.432], [-8.436, 4.87, 7.432], [-5.624, 3.247, 7.432], [-2.812, 1.623, 7.432], [0.0, 0.0, 7.432], [-7.186, 0.541, 7.432], [-4.374, -1.082, 7.432], [-0.625, 2.165, 7.248], [-6.561, -1.623, 7.248], [-4.999, 1.082, 7.248], [-2.187, -0.541, 7.248], [-1.875, 6.494, 7.248], [-7.811, 2.706, 7.248], [-6.249, 5.411, 7.248], [-3.437, 3.788, 7.248]]}}], "notes_on_the_results": {"notes": ["in the first cell, a second start, pressed to 2.2 Å from the contact, found no lower minimum close to it", "in the second cell, a second start, pressed to 2.2 Å from the contact, found no lower minimum close to it"]}, "run_times": ["starting structure from the learned potential PET-MAD, 2 runs (94 to 110 atoms): 74 to 90 s each on 16 vCPUs (AMD EPYC).", "r²SCAN+rVV10 relaxation in our DFT code, 2 runs (94 atoms): 388 to 921 s each on 16 vCPUs (AMD EPYC).", "r²SCAN+rVV10 single point in our DFT code, 2 runs (94 to 110 atoms): 60 to 129 s each on 60 vCPUs (AMD EPYC).", "r²SCAN+rVV10 single points on the whole and its two parts in our DFT code (94 atoms): 242 s on 16 vCPUs (Intel Xeon).", "r²SCAN+rVV10 relaxation in our DFT code, 2 runs (110 atoms): 176 to 652 s each on 60 vCPUs (AMD EPYC).", "r²SCAN+rVV10 single points on the whole and its two parts in our DFT code (110 atoms): 87 s on 60 vCPUs (AMD EPYC)."]}